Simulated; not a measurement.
{"material": "amorphous SiO₂/largely crystalline HfO₂ with an oxide layer of 50% Ac and 50% Ge", "family": "dipole layers between amorphous silica and largely crystalline hafnia", "design": {"dopant": "Ge", "codopant": "Ac", "share": 50}, "added_cations_1e14_per_cm2": {"Ac": 3.63, "Ge": 3.63}, "method": "Learned potentials made this structure. NEP89 quenched the two films, and PET-MAD relaxed them, and then, with every mass set to 25 u, melted the middle of the stack at 5000 K, held it at 3200 K for 4.5 ps, cooled it to 1400 K in 9 ps and then to 100 K, and relaxed it. r²SCAN at 500 eV (PAW, Γ point, dipole correction) then relaxed it for up to 12 steps, towards 0.12 eV/Å. Atoms tagged 0 stayed where the potentials put them, and those tagged 2 moved as one body. The undoped stacks' and crystalline oxides' values were calculated beforehand in the DFT code, with the same PAW files. A threshold shift is the vacuum step of a blank, which is the same stack with a layer of HfO₂, less this stack's.", "check_against_measurements": "This method missed its check: for six elements, differences between mean shifts were 0.32 V off, where 0.25 was allowed and predicting no change gives 0.44. That supports a large change's direction, and not its size. The other quantities are unchecked. No measured shift was compared for Ac. No measured shift was compared for Ge.", "limits": "There is no silicon channel, gate metal or fixed charge, and the layer was put at the interface by hand. The potentials have no explicit long-range electrostatics. PET-MAD's energies favour large dipoles more than r²SCAN's do, so it probably exaggerates differences between layers. The slab's free faces can set its gap. The melt's height is fixed by an assumed volume for each oxide, which the added thickness mostly repeats.", "note": "This is one small glass. Its step scatters from glass to glass by 0.6 to 1.2 V, depending on the layer, so only the mean of many is a prediction. A state's shares are as the DFT code divides it among the atoms, and another division would give other shares.", "zero_of_the_shifts": "The blank only adds HfO₂ to HfO₂, which should shift nothing, yet its vacuum step lies 0.26 ± 0.05 V from that of the stack with no layer, for an unknown cause. So the zero of these shifts is unsure by about that much, and those from the blank were mostly more negative than the measured ones.", "threshold_shift_of_all_cells_V": {"mean": -0.442, "standard_error": 0.082, "cells": 124, "mean_from_the_stack_with_no_layer": -0.177}, "r2SCAN": {"vacuum_step_hafnia_less_silica_eV": -1.446, "slab_gap_eV": 4.04, "highest_filled_state_shares": {"O": 0.95, "Si": 0.02, "Hf": 0.01, "Ge": 0.0, "Ac": 0.01}, "lowest_empty_state_shares": {"O": 0.47, "Si": 0.0, "Hf": 0.5, "Ge": 0.01, "Ac": 0.01}, "threshold_shift_V": -0.379, "largest_force_left_eV_per_angstrom": 0.071, "dopants": {"Ac": {"effective_coordination_number": 5.75, "oxygen_bond_angstrom": 2.543, "share_of_its_oxygens_on_Si": 0.29, "share_of_its_oxygens_on_Hf": 0.81}, "Ge": {"effective_coordination_number": 3.97, "oxygen_bond_angstrom": 1.747, "share_of_its_oxygens_on_Si": 0.29, "share_of_its_oxygens_on_Hf": 0.5}}, "Si_O_Si_bridges": 42, "oxygens_on_one_Si": 12, "O_O_bonds": 0}, "structure_from_the_learned_potentials": {"cell_angstrom": [10.5, 10.5, 30.0], "elements": "O Si O O O O O O Si Si O O O Si O O O Si O O Si O O O Si Si O Si Si Si Si O O O O O O Si Si O Si O Si O O O O O Si Si O O O Si O O O Si O O Si O Si O O Si Si O O O O O Hf O O O Hf O O O O O O O O O Hf O Hf O O O O O O O Hf O O O O O Hf O Hf O O O Hf O Hf Hf Hf O O O Hf O Hf Hf O O O Hf Hf O Hf O Hf O O Hf O O O Hf O Hf Hf Hf O Hf O O O O O Ge O O O O O Ge Ge Ac O O Ac O Ge O O Ac Ac O", "tags": "1100001100011111010100011011000110001000100101011100010010010101011010002121112222112222121221221112211112122222121211112112212221221111121221111111111111111111111111", "positions_angstrom": [[3.704, 4.184, 12.063], [0.703, 1.255, 9.46], [7.84, 9.416, 5.918], [8.157, 5.403, 7.708], [1.144, 0.239, 6.165], [3.814, 4.537, 5.906], [4.509, 10.468, 9.932], [6.746, 1.108, 10.148], [5.002, 1.686, 6.441], [2.759, 5.348, 6.868], [5.724, 2.92, 5.695], [0.446, 10.08, 12.623], [4.576, 1.526, 12.014], [4.511, 10.465, 11.559], [5.144, 5.652, 10.3], [0.002, 5.857, 14.816], [7.448, 3.324, 9.216], [10.385, 7.475, 14.749], [1.737, 1.59, 8.287], [5.738, 9.663, 12.215], [8.158, 5.497, 6.08], [0.932, 2.723, 5.967], [3.029, 6.828, 6.287], [9.378, 4.78, 10.129], [9.774, 9.067, 12.105], [9.995, 9.21, 8.971], [9.942, 8.652, 10.522], [9.904, 3.574, 11.12], [6.322, 9.556, 6.484], [4.019, 7.942, 6.903], [8.679, 4.283, 8.758], [6.285, 3.778, 14.329], [1.379, 7.961, 15.277], [1.177, 5.092, 6.767], [6.14, 9.698, 8.102], [0.122, 8.522, 5.922], [8.562, 2.65, 11.52], [4.744, 5.787, 8.765], [5.435, 4.437, 6.149], [9.903, 0.354, 9.02], [6.035, 5.385, 14.366], [5.652, 0.36, 5.824], [0.051, 3.935, 6.545], [3.237, 6.014, 20.874], [9.838, 3.474, 7.94], [6.152, 3.51, 11.43], [8.956, 8.503, 7.958], [1.608, 0.337, 10.431], [1.751, 0.251, 12.013], [7.204, 2.596, 10.622], [4.578, 7.365, 8.339], [5.369, 8.294, 6.071], [9.338, 4.465, 5.591], [7.064, 10.122, 13.06], [8.583, 6.984, 5.68], [2.973, 9.179, 6.812], [0.35, 2.579, 10.282], [1.333, 9.26, 6.769], [5.412, 1.902, 7.986], [10.492, 4.134, 12.452], [9.041, 8.372, 6.336], [6.903, 1.102, 13.654], [1.845, 1.586, 6.668], [8.373, 9.865, 12.15], [5.596, 4.886, 7.712], [5.191, 4.774, 11.649], [5.714, 0.557, 8.987], [3.397, 1.702, 6.258], [3.129, 9.892, 12.246], [3.217, 5.222, 8.451], [0.969, 8.95, 8.326], [6.674, 5.241, 5.451], [6.476, 7.745, 24.123], [8.798, 1.62, 18.591], [10.432, 6.007, 24.496], [9.262, 5.34, 17.372], [4.917, 0.488, 20.414], [9.091, 2.452, 20.986], [2.374, 9.503, 24.544], [5.179, 9.494, 24.493], [2.692, 4.247, 22.72], [10.473, 4.258, 22.533], [3.712, 9.407, 20.791], [6.168, 7.989, 16.593], [2.374, 5.997, 24.537], [7.948, 0.748, 22.732], [6.474, 0.746, 24.12], [7.62, 9.499, 24.549], [1.213, 5.314, 20.844], [10.479, 0.75, 22.536], [5.3, 0.046, 15.685], [10.424, 2.51, 24.487], [2.698, 0.748, 22.728], [3.702, 2.609, 14.458], [5.229, 7.74, 22.534], [7.951, 7.752, 22.738], [7.87, 6.727, 16.861], [0.809, 4.324, 19.306], [6.599, 5.314, 17.724], [5.222, 4.244, 22.527], [2.368, 2.502, 24.538], [2.617, 1.187, 16.547], [1.234, 0.002, 17.797], [9.113, 9.589, 20.938], [3.238, 7.75, 19.508], [10.481, 7.764, 22.544], [5.091, 2.945, 16.827], [7.945, 4.254, 22.726], [3.812, 5.997, 23.01], [7.615, 2.499, 24.538], [9.063, 6.002, 23.022], [1.224, 4.251, 24.116], [3.388, 2.315, 18.336], [5.228, 0.741, 22.532], [8.143, 7.499, 19.119], [5.177, 5.99, 24.488], [6.612, 7.628, 20.479], [2.75, 3.836, 16.866], [9.91, 8.012, 20.02], [4.753, 4.96, 17.192], [5.173, 2.498, 24.485], [5.184, 7.636, 19.279], [10.484, 9.235, 18.635], [1.23, 7.752, 24.126], [1.225, 0.751, 24.121], [6.617, 5.582, 20.586], [3.814, 9.498, 23.015], [7.62, 5.996, 24.547], [9.058, 2.503, 23.013], [4.601, 0.827, 18.549], [10.43, 9.51, 24.507], [3.809, 2.498, 23.008], [1.773, 1.398, 19.02], [4.761, 5.828, 15.289], [6.608, 9.892, 20.416], [5.949, 2.044, 15.267], [0.747, 3.232, 15.274], [6.47, 4.247, 24.115], [8.181, 0.846, 20.334], [9.067, 9.503, 23.027], [2.699, 7.75, 22.731], [5.43, 3.911, 20.519], [3.984, 2.384, 20.853], [9.67, 6.008, 20.875], [3.401, 6.533, 17.625], [4.207, 4.145, 19.003], [9.895, 7.894, 13.227], [2.296, 2.629, 15.604], [9.294, 7.831, 15.926], [7.431, 5.936, 14.989], [7.234, 9.065, 14.296], [6.56, 2.286, 20.234], [1.231, 7.052, 19.666], [6.698, 9.493, 15.896], [3.418, 2.597, 12.705], [8.648, 4.23, 19.371], [7.78, 10.118, 17.094], [5.736, 5.773, 12.809], [3.673, 8.357, 15.89], [2.699, 9.055, 17.959], [8.78, 1.042, 16.939], [7.89, 2.225, 15.995], [10.382, 0.693, 16.447], [1.078, 5.647, 17.041], [9.189, 3.94, 14.319], [1.888, 1.758, 12.664]]}, "structure_after_r2SCAN": {"cell_angstrom": [10.5, 10.5, 30.0], "elements": "O Si O O O O O O Si Si O O O Si O O O Si O O Si O O O Si Si O Si Si Si Si O O O O O O Si Si O Si O Si O O O O O Si Si O O O Si O O O Si O O Si O Si O O Si Si O O O O O Hf O O O Hf O O O O O O O O O Hf O Hf O O O O O O O Hf O O O O O Hf O Hf O O O Hf O Hf Hf Hf O O O Hf O Hf Hf O O O Hf Hf O Hf O Hf O O Hf O O O Hf O Hf Hf Hf O Hf O O O O O Ge O O O O O Ge Ge Ac O O Ac O Ge O O Ac Ac O", "tags": "1100001100011111010100011011000110001000100101011100010010010101011010002121112222112222121221221112211112122222121211112112212221221111121221111111111111111111111111", "positions_angstrom": [[3.637, 4.056, 12.036], [0.704, 1.245, 9.464], [7.84, 9.416, 5.918], [8.157, 5.403, 7.708], [1.144, 0.239, 6.165], [3.814, 4.537, 5.906], [4.479, 10.505, 9.9], [6.767, 1.074, 10.118], [5.002, 1.686, 6.441], [2.759, 5.348, 6.868], [5.724, 2.92, 5.695], [0.475, 9.906, 12.619], [4.571, 1.418, 12.103], [4.507, 10.398, 11.527], [5.096, 5.606, 10.311], [-0.142, 5.651, 14.804], [7.448, 3.324, 9.216], [10.259, 7.266, 14.757], [1.737, 1.59, 8.287], [5.758, 9.566, 12.088], [8.158, 5.497, 6.08], [0.932, 2.723, 5.967], [3.029, 6.828, 6.287], [9.379, 4.763, 10.133], [9.77, 8.928, 12.108], [9.995, 9.21, 8.971], [9.94, 8.597, 10.5], [9.9, 3.556, 11.13], [6.322, 9.556, 6.484], [4.019, 7.942, 6.903], [8.679, 4.283, 8.758], [6.154, 3.536, 14.297], [1.234, 7.748, 15.329], [1.177, 5.092, 6.767], [6.14, 9.698, 8.102], [0.122, 8.522, 5.922], [8.538, 2.639, 11.515], [4.744, 5.787, 8.765], [5.435, 4.437, 6.149], [9.903, 0.354, 9.02], [5.913, 5.141, 14.392], [5.652, 0.36, 5.824], [0.051, 3.935, 6.545], [3.098, 5.704, 20.936], [9.838, 3.474, 7.94], [6.08, 3.424, 11.38], [8.956, 8.503, 7.958], [1.58, 0.274, 10.404], [1.74, 0.123, 11.979], [7.193, 2.566, 10.604], [4.578, 7.365, 8.339], [5.369, 8.294, 6.071], [9.338, 4.465, 5.591], [7.041, 9.96, 13.03], [8.583, 6.984, 5.68], [2.973, 9.179, 6.812], [0.345, 2.564, 10.281], [1.333, 9.26, 6.769], [5.412, 1.902, 7.986], [10.469, 4.066, 12.484], [9.041, 8.372, 6.336], [6.884, 0.922, 13.658], [1.845, 1.586, 6.668], [8.388, 9.752, 12.168], [5.596, 4.886, 7.712], [5.114, 4.677, 11.636], [5.709, 0.556, 8.978], [3.397, 1.702, 6.258], [3.127, 9.779, 12.162], [3.217, 5.222, 8.451], [0.969, 8.95, 8.326], [6.674, 5.241, 5.451], [6.323, 7.44, 24.197], [8.596, 1.301, 18.644], [10.279, 5.702, 24.57], [9.116, 5.08, 17.388], [4.745, 0.199, 20.483], [8.948, 2.139, 21.057], [2.221, 9.198, 24.618], [5.026, 9.19, 24.567], [2.54, 3.943, 22.794], [10.32, 3.954, 22.607], [3.55, 9.115, 20.858], [6.045, 7.739, 16.544], [2.222, 5.692, 24.612], [7.795, 0.444, 22.806], [6.321, 0.441, 24.194], [7.467, 9.194, 24.623], [1.05, 5.032, 20.897], [10.326, 0.445, 22.61], [5.21, -0.194, 15.635], [10.272, 2.205, 24.561], [2.545, 0.443, 22.802], [3.575, 2.436, 14.484], [5.076, 7.435, 22.609], [7.798, 7.448, 22.813], [7.747, 6.482, 16.889], [0.663, 4.061, 19.358], [6.454, 5.083, 17.76], [5.069, 3.94, 22.601], [2.215, 2.197, 24.612], [2.499, 0.916, 16.546], [1.106, -0.264, 17.857], [8.921, 9.264, 21.018], [3.092, 7.452, 19.539], [10.328, 7.459, 22.618], [4.993, 2.691, 16.829], [7.792, 3.949, 22.8], [3.66, 5.692, 23.084], [7.463, 2.194, 24.612], [8.91, 5.698, 23.097], [1.072, 3.946, 24.19], [3.294, 2.024, 18.322], [5.075, 0.436, 22.606], [8.012, 7.221, 19.148], [5.025, 5.686, 24.562], [6.482, 7.341, 20.523], [2.643, 3.564, 16.892], [9.762, 7.739, 20.073], [4.629, 4.695, 17.234], [5.02, 2.193, 24.559], [5.052, 7.368, 19.342], [10.34, 9.028, 18.748], [1.078, 7.448, 24.2], [1.072, 0.447, 24.195], [6.461, 5.3, 20.659], [3.661, 9.193, 23.089], [7.468, 5.691, 24.621], [8.905, 2.198, 23.087], [4.513, 0.56, 18.606], [10.277, 9.206, 24.581], [3.656, 2.194, 23.083], [1.682, 1.131, 19.055], [4.635, 5.547, 15.324], [6.436, 9.61, 20.496], [5.845, 1.798, 15.264], [0.626, 3.006, 15.313], [6.318, 3.942, 24.189], [8.013, 0.558, 20.404], [8.914, 9.198, 23.101], [2.546, 7.446, 22.805], [5.274, 3.623, 20.592], [3.849, 2.1, 20.96], [9.513, 5.719, 20.942], [3.27, 6.261, 17.7], [4.104, 3.823, 19.031], [9.842, 7.746, 13.223], [2.169, 2.379, 15.622], [9.142, 7.597, 15.924], [7.312, 5.666, 15.024], [7.122, 8.843, 14.222], [6.412, 2.011, 20.321], [1.087, 6.788, 19.748], [6.597, 9.228, 15.835], [3.361, 2.483, 12.724], [8.495, 3.943, 19.402], [7.674, 9.812, 17.056], [5.643, 5.617, 12.848], [3.546, 8.105, 15.938], [2.562, 8.798, 18.036], [8.636, 0.762, 16.978], [7.752, 1.954, 16.04], [10.256, 0.454, 16.522], [0.936, 5.352, 17.009], [9.05, 3.693, 14.301], [1.847, 1.62, 12.64]]}, "run_times": ["melt and quench of 2 cells with the learned potential PET-MAD, 64 runs (166 atoms): 2,563 to 6,130 s each on 4 vCPUs (AMD EPYC, Intel Xeon).", "r²SCAN relaxation, 128 runs (166 atoms): 280 to 3,673 s each on 16 vCPUs (AMD EPYC, Intel Xeon).", "HSE06 single point, 4 runs (166 atoms): 729 to 1,142 s each on 16 vCPUs (AMD EPYC)."]}